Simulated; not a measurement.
{"formula": "Ag2RuO2F4", "space_group": "C2/m", "property": "large polarons", "method": {"name": "r²SCAN+rVV10, by Fröhlich's model and Feynman's solution of it, from the band masses, the Born charges and the vibrations at Γ, with the response to a field in r²SCAN", "program": "dft", "known_error": "In our tests on six simple semiconductors and halides, the electrons' coupling lay within 20% of the value that follows from measurements in five (listed by Devreese, arXiv:cond-mat/0004497) and was half of it in CuCl (whose measured phonon we took from memory), and holes, edges of d or f bands and compounds of Pb, Bi or Po weren't tested."}, "notes": ["The remaining notes are on the crystal's structure and ground state.", "r²SCAN+rVV10 puts Cu's and Ag's filled d levels too high, so such a compound's gap is typically 1 to 2 eV too narrow, and can close."], "caution": "Some of these results are doubtful; see the notes after them.", "values": {"electron_frohlich_coupling": null, "electron_polaron_binding_meV": null, "electron_polaron_mass_m_e": null, "hole_frohlich_coupling": null, "hole_polaron_binding_meV": null, "hole_polaron_mass_m_e": null, "mean_longitudinal_polar_phonon_meV": null}, "structure": {"cell": {"a": 9.376, "b": 5.679, "c": 5.344, "beta": 120.64}, "sites": [["Ag", "4i", 0.2743, 0, 0.7592], ["Ru", "2a", 0, 0, 0], ["O", "4i", 0.1954, 0, 0.3129], ["F", "8j", 0.0737, 0.2443, 0.8294]], "relaxed_in": "r²SCAN+rVV10", "starting_structure": "a calculated one from the Alexandria database"}, "ground_state": {"method": "r²SCAN+rVV10", "program": "dft", "energy_above_hull_meV_per_atom": 48, "magnetic_order": "none"}, "notes_on_the_results": {"notes": ["A vibration at Γ is imaginary, at 81i cm⁻¹, so the crystal would distort. That vibration's kinetic energy is 80% O and 15% Ag. The model can't be solved with that vibration. ε∞, which doesn't depend on the vibrations, is 5.78."]}, "run_times": {"this_property": ["r²SCAN+rVV10 finite-difference Γ-point phonons with their ground state (9 atoms, 180 k-points): 92 s on 16 vCPUs (Intel Xeon).", "r²SCAN DFPT permittivity and Born charges with their ground state (9 atoms, 180 k-points, further k-points of its own for the field's response): 21 s on 16 vCPUs (Intel Xeon).", "r²SCAN+rVV10 single point with band energies, 2 runs (9 atoms, 180 k-points): 8 s (bands at 105 k-points) and 18 s (bands at 393 k-points) on 16 vCPUs (Intel Xeon).", "r²SCAN+rVV10 single point with band energies, 4 runs (9 atoms, 180 k-points): from 9 s (bands at 14 k-points) to 13 s (bands at 22 k-points) on 4 vCPUs (Intel Xeon), summing to 45 s.", "Together these used 40 vCPU-minutes."]}}